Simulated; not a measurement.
{"formula": "Pd(BF4)F", "space_group": "P4/n", "property": "lattice thermal conductivity", "of": {"temperature_K": 600}, "method": {"name": "the phonons' Boltzmann equation with three-phonon, four-phonon and isotope scattering but none by spins, and wave-like tunnelling between branches, on forces from r²SCAN", "program": "The DFT code, phono3py 4.13 and FourPhonon 1.3, with our own scripts for the force constants", "known_error": "In our tests near 300 K, some in PBEsol, crystals that were too anharmonic for this method or had imaginary modes came out at 0.3 to 4 times the measured value."}, "notes": ["The crystal is taken as perfectly ordered, and any mixing of its elements on one kind of site, as in a solid solution, would usually lower the conductivity, and greatly if their masses differ widely.", "An element's sites are numbered in the order in which the structure lists them.", "Wavevectors q are in the reciprocal axes of the conventional cell.", "The remaining notes are on the crystal's structure and ground state.", "r²SCAN can choose the wrong magnetic order, or give one to a crystal that really has none."], "caution": "Some of these results are doubtful; see the notes after them.", "values": {"conductivity_W_per_m_K": null}, "structure": {"origin_choice": 2, "cell": {"a": 6.504, "c": 4.145}, "sites": [["Pd", "2c", 0.25, 0.25, 0.183], ["B", "2a", 0.25, 0.75, 0], ["F", "2c", 0.25, 0.25, 0.6833], ["F", "8g", 0.0876, 0.6827, 0.8041]], "relaxed_in": "r²SCAN", "starting_structure": "a calculated one, made by putting other elements into a structure from the Materials Project or the Crystallography Open Database and relaxing it with the learned potential PET-OMat"}, "ground_state": {"method": "r²SCAN", "program": "dft", "energy_above_hull_meV_per_atom": 0, "magnetic_order": "antiferromagnetic"}, "notes_on_the_results": {"notes": ["The conductivity isn't settled, since the calculation gives its phonons a mean width of 15.7% of their frequencies, counting none as over 100%, which is too wide for the method, whose limit is 8%. That width may be the method's error, since the crystal has stiff bonds, with phonons up to 1118 cm⁻¹, and where such bonds swing, as in a molecular ion, this method can overstate four-phonon scattering. Without four-phonon scattering, whose calculated rates are unsure once they are so high, the mean width would be 3.6%. The fitted force constants give no imaginary phonon.", "The solution itself came to 1.29 W/(m K), as a mean over directions. That and the figures below may be far off, and count as no values. In our tests, crystals that were too anharmonic mostly came out at 0.4 to 0.9 times their measured conductivities, but CuI at 4 times. The force constants were fitted to the forces in 50 randomly displaced supercells, with Born charges found by perturbation theory with PBEsol+U, on the crystal as relaxed in that, with a U of 3.5 eV on Pd.", "By direction, the solution came to 1.13 W/(m K) in the plane of a and b, and 1.62 along c.", "The forces are those of the antiferromagnetic state that was calculated, at 0 K. Its spins then have less symmetry than the crystal, so the fit averages the force constants over their domains, and misses the harmonic forces by 0.8%. Heat that the spins carry is left out, and so is their scattering of phonons. That scattering would lower the lattice's part, above all where the spins are disordered. In our test at 300 K, MnF₂, MnO and MnTe, and NiO and Fe₂O₃ with a U, came out at 0.7 to 1.4 times their measured conductivities, but Cr₂O₃ at 3.4 times.", "The heat capacity is 2.97 MJ/(m³ K). In displacements as large as classical thermal motion's, the cubic forces are 24% of the harmonic ones. The strongest bonds set that figure, which says little of a loosely held atom. Over all the modes, most of which carry little heat, the phonons' widths are on average 15.7% of their frequencies, and would be 3.6% without four-phonon scattering. Four-phonon collisions make 49% of the scattering of those that carry the heat.", "Half of the heat is carried by phonons below 53 cm⁻¹, and nine tenths below 214, in a spectrum that reaches 1118 and whose widest gap runs from 564 to 777. Half is carried by free paths of over 2.7 nm, in modes that hold 1.9% of the heat capacity. Half is carried by phonons that are faster than 2.7 km/s, and half by those that live longer than 0.99 ps. These medians follow whichever modes still carry the heat, so more scattering can raise them.", "By frequency, in steps of 50 cm⁻¹ from zero, the shares of the heat are 46, 22, 11, 10, 5, 0, 0 and 1%, with 5% above 400. By branch, counted from the lowest at each wavevector, the first 6 carry 23, 25, 13, 4, 2 and 1%, and the other 36 together 33%.", "These are the 8 modes with the largest shares of the heat on this mesh of 539 wavevectors, each with its number of equivalent wavevectors, its frequency, speed and lifetime, and their joint share: branch 2 at q = (1/7, 0, 1/11), ×8, 36 cm⁻¹, 4.2 km/s, 2.6 ps, 3.1%; branch 2 at q = (1/7, 0, 0), ×4, 12 cm⁻¹, 2.0 km/s, 19 ps, 2.9%; branch 3 at q = (1/7, 0, 1/11), ×8, 47 cm⁻¹, 5.1 km/s, 1.5 ps, 2.7%; branch 1 at q = (1/7, 1/7, 1/11), ×8, 35 cm⁻¹, 3.7 km/s, 2.7 ps, 2.2%; branch 3 at q = (1/7, 0, 0), ×4, 35 cm⁻¹, 4.5 km/s, 2.7 ps, 2.1%; branch 1 at q = (1/7, 0, 1/11), ×8, 15 cm⁻¹, 1.7 km/s, 11 ps, 2.1%; branch 2 at q = (1/7, 1/7, 1/11), ×8, 41 cm⁻¹, 3.9 km/s, 2.2 ps, 1.9%; branch 3 at q = (1/7, 1/7, 1/11), ×8, 48 cm⁻¹, 4.8 km/s, 1.3 ps, 1.8%. The modes nearest Γ also stand for the longer waves that the mesh misses, so their shares, and those of the lowest frequencies, depend on the mesh. The four-phonon rates are sampled at random, so the lifetime and share of a mode that is scattered mostly that way can be far off.", "It would be 103% higher without four-phonon scattering, the same with one isotope of each element, and 1% lower by relaxation times, which treat every collision as resisting the flow. The rise without four-phonon scattering is more than those collisions' share suggests, partly since it rests on modes with little other scattering, which are sampled coarsely. Tunnelling between modes gives 35% of it, or 0.46 W/(m K), which is left out of the shares of the heat above. Our own correction for the longest sound waves, which phono3py's mesh samples poorly, gives 6% of the conductivity. In grains of 100 nm, whose walls scatter every phonon, it is 1.24 W/(m K), or 96% as much. That includes 0.46 W/(m K) of tunnelling, which was calculated again with the walls' scattering added to the modes' widths. Of the heat in those grains, tunnelling aside, half is carried below 56 cm⁻¹ and nine tenths below 216, and the lowest three branches carry 58%. With tunnelling, the conductivity within such a grain is 1.08 W/(m K) along a, 1.08 along b and 1.58 along c. Tunnelling isn't calculated again for the mean values without four-phonon scattering and with one isotope of each element, but is held at 0.46 W/(m K).", "By the fitted force constants, the lowest optical mode at Γ is 64 cm⁻¹, moving the atoms mostly perpendicular to c, with 61% of its kinetic energy on Pd and 36% on F (24% on F2 and 12% on F1); and the lowest mode of the waves that double the cell, at X, is 39 cm⁻¹, with 48% of its kinetic energy on F (39% on F2) and 47% on Pd. Under 40 cm⁻¹ the fit can be off by tens of cm⁻¹, and can hide a weak instability. A mode can be low because its atoms are heavy, so these shares needn't show which atom is held most loosely.", "At 600 K its phonons are strongly damped. Heat then also shifts their frequencies, which is left out, and can change the value by a third or more. The widths and the four-phonon share may be too high, and the conductivity too low, since the crystal has stiff bonds, with phonons up to 1118 cm⁻¹, and where such bonds swing, as in a molecular ion, this method can overstate four-phonon scattering.", "A separate calculation of its harmonic spectrum, by frozen waves, found no imaginary mode at its own wavevectors.", "The remaining notes are on the crystal's structure and ground state.", "Without a U, the gap in r²SCAN of a compound with moments on an open d shell can be several times too narrow."]}, "run_times": {"this_property": ["Drawing of randomly displaced supercells: 3 s on 4 vCPUs (Intel Xeon).", "r²SCAN single point, 54 runs (spin-polarised): from 23 s (84 atoms, 2×2×2 k-mesh) to 2.3 min (140 atoms, 9 k-points) on 16 vCPUs (AMD EPYC), summing to 49 min.", "PBEsol+U single point (28 atoms, 3×3×3 k-mesh, spin-polarised): 13 s on 4 vCPUs (AMD EPYC).", "PBEsol+U single point (28 atoms, 96 k-points, spin-polarised): 12 s on 16 vCPUs (AMD EPYC).", "PBEsol+U relaxation (28 atoms, 3×3×3 k-mesh, spin-polarised, 7 steps): 13 s on 16 vCPUs (AMD EPYC).", "PBEsol+U single point with band energies, 2 runs (28 atoms, 96 k-points, spin-polarised): 21 s (bands at 44 k-points) and 25 s (bands at 77 k-points) on 16 vCPUs (AMD EPYC).", "PBEsol+U DFPT permittivity and Born charges with their ground state (28 atoms, 45 k-points, further k-points of its own for the field's response, spin-polarised): 96 s on 16 vCPUs (AMD EPYC).", "phono3py and FourPhonon, phonon Boltzmann transport with three-phonon scattering and randomly sampled four-phonon processes, after a fit of force constants to given forces (14 atoms, 539 three-phonon q-points): 3.5 min on 16 vCPUs (AMD EPYC).", "Together these used 15 vCPU-hours."]}}